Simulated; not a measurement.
{"reaction": "Mo(vtms)(CO)5 → Mo(CO)5 + SiMe3(vinyl)", "what": "Loss of vtms from pentacarbonyl(vinyltrimethylsilane)molybdenum as a neutral molecule, in the gas", "ligands": {"vtms": "vinyltrimethylsilane", "CO": "carbonyl"}, "about": "Each species is calculated as one uncharged molecule in vacuum, in its lowest form found, whatever its form in a real solid, liquid or vapour. Molecules are chosen to fill series, and some have never been made.", "series": ["Loss of vtms from M(vtms)(CO)5 as a neutral molecule, in the gas", "Loss of L from Mo(CO)5L as a neutral molecule, in the gas"], "method": {"program": "The DFT code, in Gaussian basis sets, with all electrons and scalar relativity (X2C).", "structures": "Shapes, conformers and spins were searched with the learned potential OrbMol-v2. The lowest few of each spin were then relaxed in PBE0-D3(BJ), which also gave the harmonic vibrations. That used x2c-TZVPPall on C and H, and the energies' basis on other atoms.", "energies": "Single points on those structures, each with a search for lower electronic states, in x2c-TZVPPall (quadruple zeta from K on) with added diffuse functions, and with no counterpoise correction. Open shells are unrestricted, and so is a singlet where that lowers it. Each species has the spin that is lowest in ωB97M-V, which is the main method. ωB97M(2) is a double hybrid. Its second-order term can fail badly for a partly filled d shell, above all in the first row.", "CCSD(T)": "On restricted Hartree–Fock orbitals, in x2c-TZVPPall, plus MP2's change on going to x2c-QZVPPall with added diffuse functions. Hf to Hg instead have cc-pwCVTZ-PP and cc-pwCVQZ-PP, with core potentials. The valence is correlated, with any shells just under it, and the rest is frozen. It isn't extrapolated to a complete basis.", "thermal_terms": "An ideal gas at 1 bar, of rigid rotors with PBE0-D3(BJ)'s unscaled harmonic vibrations. The entropy of modes under about 100 cm⁻¹ is damped by Grimme's formula. Only one conformer counts, so entropies and free energies of floppy molecules are rough. All the methods share these terms, and the spin–orbit shift.", "charges_and_bond_orders": "Intrinsic charges and spin populations come from the DFT code's own form of intrinsic atomic orbitals, and bond orders are Wiberg–Mayer indices in similar orbitals.", "spin_orbit_coupling": "Its shift is that of self-consistent two-component PBE0, in a triple-zeta basis with spin–orbit core potentials on heavy atoms. A light degenerate radical has its first-order lowering instead, and a free F, Cl or Br atom has its hydride's shift plus that lowering (an atom's from the DFT code's built-in PBE atom)."}, "check_against_measurements": "On 25 measured binding enthalpies of neutral ligands (mostly CO on transition metals, and amines and ethers on group 13), ωB97M-V is off by a mean of 13 kJ/mol (12%), and misses the marks that were set beforehand. Its changes between like molecules are 52% off, and 23 of the 27 clear ones have the right sign. The other methods' mean errors are PBE0-D3(BJ) 14% (a miss), r²SCAN-D4 17% (a miss), ωB97M(2) 27% (a miss), CCSD(T) 9.9% on 18. CCSD(T)'s leaves out 2 cases with a free Cu atom or opposed spins, withheld by a rule made after this check showed that such values can be far off.", "check_of_the_search": "Of 139 random reactions that were searched again, with 2.5 times the effort and other random starts, 0 of 263 species and 2 of 32 saddles came out over 4 kJ/mol lower. The largest fall in a barrier was 41 kJ/mol (13%). The reaction enthalpies moved by a mean of 0.1 kJ/mol (0.04%). That leaves out 1 whose repeat hadn't ended.", "products_less_reactants": {"enthalpy_at_298_K_kJ_per_mol": {"ωB97M-V": 123.7, "PBE0-D3(BJ)": 122.3, "r²SCAN-D4": 120.9, "ωB97M(2)": 136.3, "CCSD(T)": 131.2}, "agreement": "The 5 values agree on its sign. They span 15 kJ/mol, or 12% of ωB97M-V's.", "its_parts_kJ_per_mol": {"ωB97M-V electronic energy": 130.5, "spin–orbit shift": -0.1, "PBE0-D3(BJ) zero-point energy": -7.3, "heating to 298 K": 0.6}, "PBE0-D3(BJ)_entropy_at_298_K_J_per_mol_K": 188, "ωB97M-V_Gibbs_energy_at_1_bar_kJ_per_mol": {"298 K": 68, "500 K": 28, "700 K": -12}, "D3(BJ)_dispersion's_part_of_PBE0's_value_kJ_per_mol": 29.3}, "the_broken_bond_in_PBE0-D3(BJ)": {"ligand": "vtms", "binds": "by 2 of its 2 possible donor atoms", "distances_Å": {"Mo–C": [2.434, 2.466]}, "sum_of_those_bonds'_orders": 0.55, "ligand's_intrinsic_charge_e": -0.02, "ligand's_Bader_charge_e": -0.05, "electronic_energy_to_part_the_unrelaxed_fragments_kJ_per_mol": 160, "their_relaxation_afterwards_kJ_per_mol": {"the rest": -5, "the ligand": -25}}, "ceilings_on_the_rate": {"method": "A rough ceiling, as no path was searched: the equilibrium constant, times the rate at which the two products would rejoin if every collision of hard spheres 5 Å across did so, and at most kT/h. A barrier to rejoining, a change of spin or the need to line up makes the real rate lower, perhaps by powers of ten. It's the forward rate alone, in the high-pressure limit, so a small molecule at a reactor's pressure can be far slower, and a surface far faster. The rates aren't checked against measurements, and an error of 10 kJ/mol changes one 8-fold at 300 °C. The methods share their entropies, whose error can be tenfold too, and isn't in the spread.", "200 °C": {"log10_of_the_rate_per_s": {"ωB97M-V": 6.0, "PBE0-D3(BJ)": 6.2, "r²SCAN-D4": 6.3, "ωB97M(2)": 4.6, "CCSD(T)": 5.2}, "spread_across_methods_in_powers_of_ten": 1.7, "in_ωB97M-V": {"set_by": "the products' parting", "ΔH_kJ_per_mol": 122, "log10_of_the_prefactor_of_exp(−ΔH/RT)_per_s": 19.4}}, "300 °C": {"log10_of_the_rate_per_s": {"ωB97M-V": 8.4, "PBE0-D3(BJ)": 8.5, "r²SCAN-D4": 8.7, "ωB97M(2)": 7.3, "CCSD(T)": 7.7}, "spread_across_methods_in_powers_of_ten": 1.4, "in_ωB97M-V": {"set_by": "the products' parting", "ΔH_kJ_per_mol": 120, "log10_of_the_prefactor_of_exp(−ΔH/RT)_per_s": 19.4}}, "400 °C": {"log10_of_the_rate_per_s": {"ωB97M-V": 10.1, "PBE0-D3(BJ)": 10.2, "r²SCAN-D4": 10.3, "ωB97M(2)": 9.1, "CCSD(T)": 9.5}, "spread_across_methods_in_powers_of_ten": 1.2, "in_ωB97M-V": {"set_by": "the products' parting", "ΔH_kJ_per_mol": 118, "log10_of_the_prefactor_of_exp(−ΔH/RT)_per_s": 19.3}}}, "species": [{"species": "Mo(vtms)(CO)5", "name": "pentacarbonyl(vinyltrimethylsilane)molybdenum", "formula": "C10H12MoO5Si", "spin": "singlet", "spins_tried": ["singlet", "triplet", "quintet"], "starts_relaxed": {"by the learned potential": 44, "by DFT, until clearly higher": 5}, "in_PBE0-D3(BJ)": {"bonds_to_the_centre": [{"ligand": "vtms", "count": 1, "binds": "by 2 of its 2 possible donor atoms", "distances_Å": {"Mo–C": [2.434, 2.466]}, "sum_of_those_bonds'_orders": 0.55, "ligand's_intrinsic_charge_e": -0.02}, {"ligand": "CO", "count": 1, "distances_Å": {"Mo–C": 1.987}, "bond_order": 1.0, "relaxed_force_constant_N_per_m": 262, "ligand's_intrinsic_charge_e": -0.04}, {"ligand": "CO", "count": 4, "distances_Å": {"Mo–C": 2.043}, "bond_order": 0.81, "relaxed_force_constant_N_per_m": 199, "ligand's_intrinsic_charge_e": -0.05}], "angles_degrees": {"C–Mo–C": [87, 88, 89, 90, 92, 174, 176], "C–Mo–vtms": [88, 92, 94, 95, 177]}, "centre's_charge_e": {"intrinsic": 0.28, "Bader": 1.31}, "dipole_moment_D": 3.31, "highest_filled_level_eV": -6.58, "orbital_gap_eV": 5.02, "zero_point_energy_kJ_per_mol": 518.5, "entropy_at_298_K_J_per_mol_K": 648, "strongest_harmonic_infrared_bands_[cm⁻¹,km/mol]": [[866, 202], [2060, 1912], [2069, 1066], [2078, 1866], [2180, 281]], "atoms_Å": "Mo 0.000 0.000 0.000; C 0.486 -0.142 2.381; C -0.543 -1.034 2.172; Si -0.317 -2.895 2.360; C -1.127 -3.899 1.008; C 1.508 -3.292 2.483; C -1.151 -3.314 3.987; H 0.304 0.863 2.744; H 1.505 -0.497 2.482; H -1.546 -0.650 2.346; H -0.665 -3.745 0.032; H -1.039 -4.961 1.252; H -2.190 -3.668 0.920; H 1.958 -2.810 3.354; H 1.633 -4.370 2.604; H 2.073 -2.997 1.599; H -0.709 -2.753 4.813; H -2.218 -3.082 3.955; H -1.049 -4.379 4.209; C 0.006 0.597 -1.895; O 0.012 0.946 -2.983; C -1.079 1.668 0.476; O -1.675 2.612 0.700; C 1.731 1.058 0.223; O 2.693 1.660 0.315; C 1.096 -1.613 -0.596; O 1.715 -2.471 -1.022; C -1.757 -0.956 -0.426; O -2.748 -1.438 -0.708"}}, {"species": "Mo(CO)5", "name": "pentacarbonylmolybdenum", "formula": "C5MoO5", "spin": "singlet", "spins_tried": ["singlet", "triplet", "quintet"], "starts_relaxed": {"by the learned potential": 42, "by DFT, until clearly higher": 4}, "in_PBE0-D3(BJ)": {"bonds_to_the_centre": [{"ligand": "CO", "count": 4, "distances_Å": {"Mo–C": 2.046}, "bond_order": 0.82, "relaxed_force_constant_N_per_m": 198, "ligand's_intrinsic_charge_e": -0.05}, {"ligand": "CO", "count": 1, "distances_Å": {"Mo–C": 1.924}, "bond_order": 1.24, "relaxed_force_constant_N_per_m": 331, "ligand's_intrinsic_charge_e": -0.04}], "angles_degrees": {"C–Mo–C": [88, 90, 177]}, "centre's_charge_e": {"intrinsic": 0.24, "Bader": 1.26}, "dipole_moment_D": 2.69, "highest_filled_level_eV": -7.0, "orbital_gap_eV": 3.77, "zero_point_energy_kJ_per_mol": 109.0, "entropy_at_298_K_J_per_mol_K": 441, "strongest_harmonic_infrared_bands_[cm⁻¹,km/mol]": [[390, 134], [609, 67], [637, 66], [2043, 948], [2081, 4539]], "atoms_Å": "Mo 0.000 0.000 0.000; C 1.717 0.763 -0.808; O 2.634 1.202 -1.319; C -0.893 0.400 -1.657; O -1.426 0.639 -2.645; C -1.771 -0.740 0.709; O -2.786 -1.134 1.038; C -0.516 1.865 0.662; O -0.837 2.914 0.965; C 0.463 -1.842 -0.761; O 0.684 -2.846 -1.246"}}, {"species": "SiMe3(vinyl)", "name": "vinyltrimethylsilane", "formula": "C5H12Si", "smiles": "C=C[Si](C)(C)C", "spin": "singlet"}], "run_times": ["search over shapes, conformers and spins, with the learned potential OrbMol-v2, 3 runs (11 to 29 atoms): 61 to 662 s each on 4 vCPUs (AMD EPYC, Intel Xeon).", "PBE0-D3(BJ) relaxations and vibrations, in the DFT code (29 atoms): 2,249 s on 16 vCPUs (AMD EPYC).", "single points in four functionals, with PBE0's charges and bond orders, in the DFT code (29 atoms): 293 s on 16 vCPUs (AMD EPYC).", "PBE0-D3(BJ) relaxations and vibrations, in the DFT code, 2 runs (11 to 18 atoms): 46 to 749 s each on 8 vCPUs (AMD EPYC).", "single points in four functionals, with PBE0's charges and bond orders, in the DFT code, 2 runs (11 to 18 atoms): 44 to 157 s each on 8 vCPUs (AMD EPYC).", "PBE0 single points without and with spin–orbit coupling, in the DFT code (29 atoms): 27 s on 16 vCPUs (AMD EPYC).", "CCSD(T) in a triple-zeta basis, and MP2 in a quadruple-zeta one, in the DFT code (29 atoms): 79 s on one H200.", "PBE0 single points without and with spin–orbit coupling, in the DFT code, 2 runs (11 to 18 atoms): 8 to 14 s each on 4 vCPUs (AMD EPYC).", "CCSD(T) in a triple-zeta basis, and MP2 in a quadruple-zeta one, in the DFT code, 2 runs (11 to 18 atoms): 98 to 331 s each on 16 vCPUs (AMD EPYC).", "PBE0-D3(BJ) single points of the two unrelaxed fragments, in the DFT code (11 atoms): 23 s on 8 vCPUs (AMD EPYC)."]}